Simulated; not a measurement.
{"formula": "K2Li2CeSe4", "space_group": "C2/m", "property": "orbital make-up of the electronic states", "method": {"name": "r²SCAN+rVV10, with Löwdin's projections of the states", "program": "our DFT code", "known_error": "In our tests on 61 crystals, our DFT code and VASP agreed within 0.05 eV on a centre and 1 point on a share nine times in ten, but another choice of orbitals often changes a share by 10 to 60% of itself, and typically moves a centre by 0.1 eV, or by 0.3 for an early metal's d and 0.7 for a metal's p."}, "notes": ["Our DFT code projects the states on free atoms' orbitals, made orthogonal by Löwdin's method, and our own script averages over energy, so counts and shares are approximate.", "A shell's centre is the mean energy of the middle 80% of its filled states, over all its element's atoms, and its marks are the means around their 10% and 90% points. Its count includes its share of the bonds, so a formally empty shell has one too.", "Energies are from the valence-band top, and states are counted down to −12 eV, or −17 for K 3p, Ce 5d and Se 4p. A shell may have gaps between its marks, so its centre is a mean and needn't be a level. Weight in a distant band can pull a mark far out, and the centre too.", "The shares of the highest filled and the lowest empty state are means over any states that are degenerate with them. Those within 0.3 eV can differ, since a flatter band nearby can outweigh that state.", "The rest of the states lies in shells that aren't named, such as most elements' outer s, or in no orbital, as between the atoms. Most metals' empty p shells aren't projected on, so their neighbours' counts and shares take in part of that weight.", "The d shell of Ce is wide enough to take in part of the neighbours' states, so its weight in the filled states can be too high.", "These states are calculated without spin–orbit coupling, which would split Ce 4f and Se 4p.", "The remaining notes are on the crystal's structure and ground state.", "r²SCAN leaves the 4f electron of trivalent Ce at the Fermi level, which can make an insulator a metal. A partly filled 4f shell has several states in r²SCAN, and a calculation can end in one that is up to 0.1 eV per atom above the lowest."], "caution": "The crystal's structure or ground state is in some doubt; see the notes after the results.", "structure": {"cell": {"a": 15.309, "b": 4.251, "c": 7.674, "beta": 110.43}, "sites": [["K", "4i", 0.1379, 0, 0.5627], ["Li", "4i", 0.3174, 0, 0.0097], ["Ce", "2a", 0, 0, 0], ["Se", "4i", 0.1977, 0, 0.1778], ["Se", "4i", 0.4839, 0, 0.2391]], "relaxed_in": "r²SCAN+rVV10", "starting_structure": "a calculated one from the Alexandria database"}, "values": {"filled_shells": {"K 3p": {"electrons_per_atom": 6.0, "centre_eV": -13.08, "lower_mark_eV": -13.2, "upper_mark_eV": -13.0}, "Ce 5d": {"electrons_per_atom": 2.2, "centre_eV": null, "lower_mark_eV": null, "upper_mark_eV": -0.9}, "Ce 4f": {"electrons_per_atom": 1.0, "centre_eV": -0.54, "lower_mark_eV": -1.3, "upper_mark_eV": -0.2}, "Se 4p": {"electrons_per_atom": 4.9, "centre_eV": -1.18, "lower_mark_eV": -2.2, "upper_mark_eV": -0.3}}, "shares_within_0.3_eV_of_the_valence_band_top_percent": {"Se 4p": 84, "Ce 4f": 13, "Ce 5d": 1, "the rest": 2}, "shares_within_0.3_eV_of_the_conduction_band_bottom_percent": {"Ce 4f": 97, "Se 4p": 2, "Ce 5d": 1, "the rest": 1}, "shares_of_the_highest_filled_state_percent": {"Se 4p": 98, "the rest": 2}, "shares_of_the_lowest_empty_state_percent": {"Ce 4f": 100}}, "ground_state": {"method": "r²SCAN+rVV10", "program": "our DFT code", "energy_above_hull_meV_per_atom": 1, "magnetic_order": "none"}, "notes_on_the_results": {"notes": ["Part of Ce 5d lies far down, among the s bands, which pull its lower mark down to −10.8 eV, and can pull its centre too, which comes out at −2.61 eV, so neither is given as a value.", "The highest energy at which K 3p holds most of the states is −12.98 eV, and the next band begins 1.15 eV above that.", "The remaining notes are on the crystal's structure and ground state.", "At its size, the gap in r²SCAN+rVV10 is typically 20 to 40% too narrow, by our tests, and can be under half the real one.", "Its Ce comes out tetravalent, with no moment, which is doubtful in a compound without N, O, F or Cl: in our tests Ce was trivalent in all 30 such compounds that had a gap and a measured structure, though most of their formulas ask for that. So the real crystal, if it exists, may have moments on Ce, and then a narrower gap or none, whatever the method's usual error."]}, "run_times": {"this_property": ["Our DFT code, r²SCAN+rVV10 single point with density of states (9 atoms, 144 k-points, 1,568-point k-mesh for the density of states): 33 s on 16 vCPUs (AMD EPYC)."]}}